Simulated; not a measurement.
{"formula": "Pd6Ag2BP", "space_group": "R-3", "property": "Bader charges", "method": {"name": "r²SCAN, with Bader's analysis of the density", "program": "our DFT code", "known_error": "In our tests on over 100 crystals, our DFT code's and VASP's mean charges of an element differed by 0.01 e in the median, and by about 0.3 e at most, in perchlorates, where our DFT code's match a calculation with all the electrons."}, "notes": ["A Bader charge is not an oxidation state: in a salt it's usually smaller, and in an alloy it also counts how the atoms share the space.", "Our own script averages the atoms' charges, and gives any maximum of the density on a bond between two like atoms of a non-metal or metalloid to those atoms.", "Electrons between the atoms, as in an electride, count as an atom's unless the density has a maximum there."], "caution": "The crystal's structure or ground state is in some doubt; see the notes after the results.", "values": {"mean_charges_e": {"Pd": -0.09, "Ag": 0.17, "B": 0.24, "P": -0.04}, "mean_basin_volumes_Å3": {"Pd": 16.4, "Ag": 17.0, "B": 6.2, "P": 13.2}}, "structure": {"cell": {"a": 6.437, "c": 12.684}, "sites": [["Pd", "18f", 0.0509, 0.4393, 0.7648], ["Ag", "6c", 0, 0, 0.2878], ["B", "3a", 0, 0, 0], ["P", "3b", 0, 0, 0.5]], "relaxed_in": "r²SCAN", "starting_structure": "a calculated one from the Alexandria database"}, "ground_state": {"method": "r²SCAN", "program": "our DFT code", "energy_above_hull_meV_per_atom": 59, "magnetic_order": "none"}, "notes_on_the_results": {"notes": ["The remaining notes are on the crystal's structure and ground state.", "The crystal's relaxation moved far from the starting structure.", "The crystal's relaxation began in space group P-1 with 10 atoms in the primitive cell, and ended within 0.03 Å of the higher symmetry of space group R-3."]}, "run_times": {"this_property": ["Our DFT code, r²SCAN single point with Bader charges (10 atoms, 640 k-points): 29 s on 16 vCPUs (AMD EPYC)."]}}